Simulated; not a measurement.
{"formula": "Rb2CuCl4·2H2O", "space_group": "P4_2/mnm", "property": "infrared spectrum", "method": {"name": "r²SCAN, from the harmonic vibrations at Γ and the Born charges, with those charges from Berry phases, and with the electronic permittivity in HSE06", "program": "dft", "known_error": "In our tests of r²SCAN on 200 measured infrared and Raman lines of 41 crystals, half of the frequencies were within 1.6% and nine in ten within 7%, soft ones worst, but no intensity was compared with a measurement; none of those tests was on a magnet."}, "notes": ["In our tests HSE06's electronic permittivity was 5% below the measured one in MnO, and 7 to 25% below PBEsol+U's in four oxides.", "By symmetry, the optical modes are 5A1g + 4B1g + 6B2g + 9Eg, seen in Raman spectra alone; 6A2u + 12Eu, seen in infrared spectra alone; and 2A1u + 3A2g + 6B1u + B2u, seen in neither.", "Only a few kinds of bond are examined in naming a mode's motion, so it may also stretch others.", "The lines are at their harmonic, transverse frequencies, and a negative one is imaginary. Stability away from Γ wasn't calculated. Intensities are areas, averaged over directions and for a mole of the formula as it's written. A relative one has the largest as 100, and is null where symmetry forbids the line. Brackets give the direction of the field that is absorbed. Only the main shares of the kinetic energy are given.", "Harmonic stretches of bonds to H lie several per cent above the real ones.", "The remaining notes are on the crystal's structure and ground state.", "r²SCAN can choose the wrong magnetic order, or give one to a crystal that really has none."], "caution": "Some of these results are doubtful; see the notes after them.", "structure": {"cell": {"a": 7.62, "c": 8.024}, "sites": [["Rb", "4d", 0, 0.5, 0.25], ["Cu", "2a", 0, 0, 0], ["O", "4e", 0, 0, 0.2437], ["H", "8j", 0.0737, 0.0737, 0.3158], ["Cl", "4f", 0.2098, 0.2098, 0], ["Cl", "4g", 0.2843, 0.7157, 0]], "relaxed_in": "r²SCAN", "starting_structure": "a measured one from the Crystallography Open Database"}, "values": {"infrared_active_lines": 18, "strongest_line_cm-1": null, "as_calculated_for_the_unstable_structure": {"strongest_line_cm-1": 3328, "its_intensity_km_per_mol": 4014, "total_intensity_km_per_mol": 9481, "highest_polar_longitudinal_frequency_cm-1": 3437, "lines": [{"frequency_cm-1": -40, "symmetry": "Eu (⊥ c)", "relative_intensity": 2, "raman_active": false, "kinetic_energy": "O 51%, Rb 28%, Cl 19%"}, {"frequency_cm-1": -37, "symmetry": "Eg", "relative_intensity": null, "raman_active": true, "kinetic_energy": "O 73%, Rb 18%", "motion": "shifts H₂O groups"}, {"frequency_cm-1": 51, "symmetry": "Eu (⊥ c)", "relative_intensity": 0, "raman_active": false, "kinetic_energy": "Cu 49%, O 22%"}, {"frequency_cm-1": 60, "symmetry": "Eg", "relative_intensity": null, "raman_active": true, "kinetic_energy": "Rb 96%"}, {"frequency_cm-1": 64, "symmetry": "Eg", "relative_intensity": null, "raman_active": true, "kinetic_energy": "Rb 77%, O 20%"}, {"frequency_cm-1": 64, "symmetry": "A1u", "relative_intensity": null, "raman_active": false, "kinetic_energy": "Rb 100%"}, {"frequency_cm-1": 68, "symmetry": "B1u", "relative_intensity": null, "raman_active": false, "kinetic_energy": "Cl 49%, Cu 34%, O 15%"}, {"frequency_cm-1": 75, "symmetry": "B1g", "relative_intensity": null, "raman_active": true, "kinetic_energy": "Rb 86%"}, {"frequency_cm-1": 78, "symmetry": "Eu (⊥ c)", "relative_intensity": 0, "raman_active": false, "kinetic_energy": "Rb 56%, Cl 19%, Cu 17%"}, {"frequency_cm-1": 80, "symmetry": "A2u (∥ c)", "relative_intensity": 0, "raman_active": false, "kinetic_energy": "Rb 57%, Cu 20%"}, {"frequency_cm-1": 91, "symmetry": "Eu (⊥ c)", "relative_intensity": 1, "raman_active": false, "kinetic_energy": "Rb 40%, Cu 29%, Cl 23%"}, {"frequency_cm-1": 97, "symmetry": "B2g", "relative_intensity": null, "raman_active": true, "kinetic_energy": "Rb 100%"}, {"frequency_cm-1": 98, "symmetry": "B1g", "relative_intensity": null, "raman_active": true, "kinetic_energy": "Cl 100%"}, {"frequency_cm-1": 99, "symmetry": "A2g", "relative_intensity": null, "raman_active": false, "kinetic_energy": "Cl 100%"}, {"frequency_cm-1": 106, "symmetry": "Eu (⊥ c)", "relative_intensity": 0, "raman_active": false, "kinetic_energy": "Cl 82%"}, {"frequency_cm-1": 109, "symmetry": "Eg", "relative_intensity": null, "raman_active": true, "kinetic_energy": "Cl 77%"}, {"frequency_cm-1": 122, "symmetry": "A1g", "relative_intensity": null, "raman_active": true, "kinetic_energy": "Cl 98%"}, {"frequency_cm-1": 126, "symmetry": "Eu (⊥ c)", "relative_intensity": 3, "raman_active": false, "kinetic_energy": "Cl 79%"}, {"frequency_cm-1": 127, "symmetry": "Eg", "relative_intensity": null, "raman_active": true, "kinetic_energy": "Cl 93%"}, {"frequency_cm-1": 131, "symmetry": "B2g", "relative_intensity": null, "raman_active": true, "kinetic_energy": "Cl 97%"}, {"frequency_cm-1": 141, "symmetry": "B1g", "relative_intensity": null, "raman_active": true, "kinetic_energy": "Cl 86%"}, {"frequency_cm-1": 143, "symmetry": "A2u (∥ c)", "relative_intensity": 2, "raman_active": false, "kinetic_energy": "Cl 90%"}, {"frequency_cm-1": 144, "symmetry": "A2g", "relative_intensity": null, "raman_active": false, "kinetic_energy": "Cl 99%"}, {"frequency_cm-1": 147, "symmetry": "B1u", "relative_intensity": null, "raman_active": false, "kinetic_energy": "Cl 71%, Cu 25%"}, {"frequency_cm-1": 161, "symmetry": "Eu (⊥ c)", "relative_intensity": 1, "raman_active": false, "kinetic_energy": "Cl 69%, Cu 19%"}, {"frequency_cm-1": 169, "symmetry": "A2u (∥ c)", "relative_intensity": 3, "raman_active": false, "kinetic_energy": "Cl 61%, Cu 29%"}, {"frequency_cm-1": 170, "symmetry": "B1u", "relative_intensity": null, "raman_active": false, "kinetic_energy": "Cl 79%"}, {"frequency_cm-1": 228, "symmetry": "A1g", "relative_intensity": null, "raman_active": true, "kinetic_energy": "Cl 94%"}, {"frequency_cm-1": 242, "symmetry": "B2g", "relative_intensity": null, "raman_active": true, "kinetic_energy": "Cl 97%"}, {"frequency_cm-1": 246, "symmetry": "Eg", "relative_intensity": null, "raman_active": true, "kinetic_energy": "O 70%, Cl 17%", "motion": "shifts H₂O groups"}, {"frequency_cm-1": 273, "symmetry": "Eu (⊥ c)", "relative_intensity": 1, "raman_active": false, "kinetic_energy": "O 68%", "motion": "shifts H₂O groups"}, {"frequency_cm-1": 316, "symmetry": "Eu (⊥ c)", "relative_intensity": 4, "raman_active": false, "kinetic_energy": "Cl 52%, Cu 46%"}, {"frequency_cm-1": 394, "symmetry": "B2g", "relative_intensity": null, "raman_active": true, "kinetic_energy": "O 84%", "motion": "shifts H₂O groups"}, {"frequency_cm-1": 401, "symmetry": "A1g", "relative_intensity": null, "raman_active": true, "kinetic_energy": "O 81%", "motion": "shifts H₂O groups"}, {"frequency_cm-1": 458, "symmetry": "A2u (∥ c)", "relative_intensity": 0, "raman_active": false, "kinetic_energy": "O 63%, Cu 27%", "motion": "shifts H₂O groups"}, {"frequency_cm-1": 458, "symmetry": "B1u", "relative_intensity": null, "raman_active": false, "kinetic_energy": "O 63%, Cu 27%", "motion": "shifts H₂O groups"}, {"frequency_cm-1": 539, "symmetry": "Eg", "relative_intensity": null, "raman_active": true, "kinetic_energy": "H 99%", "motion": "turns H₂O groups"}, {"frequency_cm-1": 574, "symmetry": "Eu (⊥ c)", "relative_intensity": 15, "raman_active": false, "kinetic_energy": "H 98%", "motion": "turns H₂O groups"}, {"frequency_cm-1": 631, "symmetry": "A1u", "relative_intensity": null, "raman_active": false, "kinetic_energy": "H 100%", "motion": "turns H₂O groups"}, {"frequency_cm-1": 639, "symmetry": "B1g", "relative_intensity": null, "raman_active": true, "kinetic_energy": "H 100%", "motion": "turns H₂O groups"}, {"frequency_cm-1": 642, "symmetry": "A2g", "relative_intensity": null, "raman_active": false, "kinetic_energy": "H 99%", "motion": "turns H₂O groups"}, {"frequency_cm-1": 642, "symmetry": "B2u", "relative_intensity": null, "raman_active": false, "kinetic_energy": "H 100%", "motion": "turns H₂O groups"}, {"frequency_cm-1": 694, "symmetry": "Eg", "relative_intensity": null, "raman_active": true, "kinetic_energy": "H 94%", "motion": "turns H₂O groups"}, {"frequency_cm-1": 732, "symmetry": "Eu (⊥ c)", "relative_intensity": 0, "raman_active": false, "kinetic_energy": "H 92%", "motion": "turns H₂O groups"}, {"frequency_cm-1": 1606, "symmetry": "A2u (∥ c)", "relative_intensity": 6, "raman_active": false, "kinetic_energy": "H 92%", "motion": "bends H₂O groups"}, {"frequency_cm-1": 1607, "symmetry": "B1u", "relative_intensity": null, "raman_active": false, "kinetic_energy": "H 92%", "motion": "bends H₂O groups"}, {"frequency_cm-1": 1638, "symmetry": "A1g", "relative_intensity": null, "raman_active": true, "kinetic_energy": "H 92%", "motion": "bends H₂O groups"}, {"frequency_cm-1": 1640, "symmetry": "B2g", "relative_intensity": null, "raman_active": true, "kinetic_energy": "H 92%", "motion": "bends H₂O groups"}, {"frequency_cm-1": 3328, "symmetry": "A2u (∥ c)", "relative_intensity": 100, "raman_active": false, "kinetic_energy": "H 96%", "motion": "stretches O–H symmetrically"}, {"frequency_cm-1": 3333, "symmetry": "B1u", "relative_intensity": null, "raman_active": false, "kinetic_energy": "H 96%", "motion": "stretches O–H symmetrically"}, {"frequency_cm-1": 3359, "symmetry": "A1g", "relative_intensity": null, "raman_active": true, "kinetic_energy": "H 96%", "motion": "stretches O–H symmetrically"}, {"frequency_cm-1": 3359, "symmetry": "Eg", "relative_intensity": null, "raman_active": true, "kinetic_energy": "H 92%", "motion": "stretches O–H antisymmetrically"}, {"frequency_cm-1": 3387, "symmetry": "B2g", "relative_intensity": null, "raman_active": true, "kinetic_energy": "H 96%", "motion": "stretches O–H symmetrically"}, {"frequency_cm-1": 3414, "symmetry": "Eu (⊥ c)", "relative_intensity": 96, "raman_active": false, "kinetic_energy": "H 92%", "motion": "stretches O–H antisymmetrically"}]}}, "ground_state": {"method": "r²SCAN", "program": "dft", "energy_above_hull_meV_per_atom": 4, "magnetic_order": "ferromagnetic"}, "notes_on_the_results": {"notes": ["The second strongest line, at 3414 cm⁻¹, is 96% as strong as the strongest, so a small error could make them change places. No line or strength counts as a value, since the structure is unstable.", "The Born charges, as means over directions and each element's atoms, are 1.23 for Rb, 1.71 for Cu, −1.18 for O, 0.65 for H and −1.10 for Cl. A line's dipole needn't follow from the mean Born charges, since their principal values run from −1.58 to −0.80 for O, from 0.18 to 1.39 for H and from −1.40 to −0.74 for Cl.", "An imaginary frequency means that in r²SCAN the crystal would distort along that vibration. Moving the atoms along the vibration at 40i cm⁻¹ would lower the space group to Amm2 or Pmn2_1, or further, depending on how its components are combined.", "The remaining notes are on the crystal's structure and ground state.", "Without a U, the gap in r²SCAN of a compound with moments on an open d shell can be several times too narrow."]}, "run_times": {"this_property": ["r²SCAN finite-difference Γ-point phonons with their ground state (26 atoms, 36 k-points, spin-polarised): 3.2 min on 16 vCPUs (AMD EPYC).", "r²SCAN single point with Berry-phase polarisation, 18 runs (26 atoms, 4×4×4 k-mesh, spin-polarised): 12 to 40 s each on 16 vCPUs (AMD EPYC), summing to 7.5 min.", "HSE06 single point (26 atoms, 3×3×3 k-mesh, spin-polarised): 64 s on 16 vCPUs (Intel Xeon).", "HSE06 DFPT permittivity and Born charges with their ground state (26 atoms, 3×3×3 k-mesh, further k-points of its own for the field's response, spin-polarised): 4.9 min on 32 vCPUs (AMD EPYC).", "Together these used 5.8 vCPU-hours."]}}